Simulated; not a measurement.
{"formula": "Sr3CaPa2P6", "space_group": "C2/m", "property": "orbital make-up of the electronic states", "method": {"name": "r²SCAN+rVV10, with Löwdin's projections of the states", "program": "our DFT code", "known_error": "In our tests on 61 crystals, our DFT code and VASP agreed within 0.05 eV on a centre and 1 point on a share nine times in ten, but another choice of orbitals often changes a share by 10 to 60% of itself, and typically moves a centre by 0.1 eV, or by 0.3 for an early metal's d and 0.7 for a metal's p."}, "notes": ["Our DFT code projects the states on free atoms' orbitals, made orthogonal by Löwdin's method, and our own script averages over energy, so counts and shares are approximate.", "A shell's centre is the mean energy of the middle 80% of its filled states, over all its element's atoms, and its marks are the means around their 10% and 90% points. Its count includes its share of the bonds, so a formally empty shell has one too.", "Energies are from the valence-band top, and states are counted down to −12 eV, or −17 for Pa 6d and P 3p. A shell may have gaps between its marks, so its centre is a mean and needn't be a level. Weight in a distant band can pull a mark far out, and the centre too.", "In reality the 5f states of Pa are much changed by spin–orbit coupling and by correlation, which are left out, so their figures are only a rough guide.", "The shares of the highest filled and the lowest empty state are means over any states that are degenerate with them. Those within 0.3 eV can differ, since a flatter band nearby can outweigh that state.", "The rest of the states lies in shells that aren't named, such as most elements' outer s, or in no orbital, as between the atoms. Most metals' empty p shells aren't projected on, so their neighbours' counts and shares take in part of that weight.", "The empty d shells of Sr and Ca are projected on for the shares, and not for the counts.", "The d shells of Sr, Ca and Pa are wide enough to take in part of the neighbours' states, so their weight in the filled states can be too high.", "The remaining notes are on the crystal's structure and ground state.", "Few compounds of Pa have been made, so a missing competing phase is likelier than usual.", "The gap in r²SCAN+rVV10 is typically 20 to 30% too narrow, by our tests."], "values": {"filled_shells": {"Pa 6d": {"electrons_per_atom": 3.0, "centre_eV": null, "lower_mark_eV": null, "upper_mark_eV": -0.8}, "Pa 5f": {"electrons_per_atom": 1.6, "centre_eV": -0.54, "lower_mark_eV": -2.4, "upper_mark_eV": -0.1}, "P 3p": {"electrons_per_atom": 4.2, "centre_eV": -1.13, "lower_mark_eV": -2.4, "upper_mark_eV": -0.2}}, "shares_within_0.3_eV_of_the_valence_band_top_percent": {"P 3p": 62, "Pa 5f": 24, "Sr 4d": 8, "Ca 3d": 2, "Pa 6d": 2, "the rest": 2}, "shares_within_0.3_eV_of_the_conduction_band_bottom_percent": {"Pa 5f": 41, "Sr 4d": 27, "Pa 6d": 21, "Ca 3d": 5, "P 3p": 3, "the rest": 4}, "shares_of_the_highest_filled_state_percent": {"P 3p": 54, "Pa 5f": 43, "Sr 4d": 1, "the rest": 1}, "shares_of_the_lowest_empty_state_percent": {"Sr 4d": 40, "Pa 6d": 35, "Pa 5f": 9, "Ca 3d": 7, "P 3p": 3, "the rest": 5}}, "structure": {"cell": {"a": 7.214, "b": 12.493, "c": 7.317, "beta": 109.17}, "sites": [["Sr", "2a", 0, 0, 0], ["Sr", "4g", 0, 0.3378, 0], ["Ca", "2d", 0, 0.5, 0.5], ["Pa", "4h", 0, 0.1675, 0.5], ["P", "4i", 0.2204, 0, 0.7171], ["P", "8j", 0.249, 0.3238, 0.7175]], "relaxed_in": "r²SCAN+rVV10", "starting_structure": "a calculated one from the Alexandria database"}, "ground_state": {"method": "r²SCAN+rVV10", "program": "our DFT code", "energy_above_hull_meV_per_atom": 0, "magnetic_order": "none"}, "notes_on_the_results": {"notes": ["Part of Pa 6d lies far down, among the s bands, which pull its lower mark down to −8.7 eV, and can pull its centre too, which comes out at −2.82 eV, so neither is given as a value."]}, "run_times": {"this_property": ["Our DFT code, r²SCAN+rVV10 single point with density of states, 2 runs (12 atoms, 100 k-points, 800-point k-mesh for the density of states): 28 to 70 s each on 16 vCPUs.", "Of these, the runs added for the analysis of the shells (methods run: r²SCAN+rVV10) used 19 vCPU-minutes.", "Of these, the runs added for the analysis of the band edges (methods run: r²SCAN+rVV10) used 7.5 vCPU-minutes.", "A calculation may also rest on runs that weren't added for it."]}}